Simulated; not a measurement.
{"formula": "BaCuIn2Sn", "space_group": "I4mm", "property": "optical response and colour of a metal", "method": {"name": "r²SCAN", "program": "dft", "known_error": "In our tests on 21 metals, its reflectance near 633 nm missed the measured one by 4 percentage points in the median, but by 19 to 28 in copper, TiN and AuAl₂, and in an earlier test by 38 in VN."}, "notes": ["The spectrum is that of independent particles, without local fields or spin–orbit coupling. The free electrons' damping isn't calculated, but taken as 0.1 eV. The transitions between bands are smeared by 0.1 eV, and their lifetimes, which would smooth peaks and dips, are left out.", "A reflectance is a flat surface's at normal incidence, and the colour is that of its mirror reflection in daylight. They and ε are means over polarisations. The film is free-standing and has that mean ε, and the sunlight is AM1.5G. The sphere is far smaller than the wavelength, and a value for a range is a mean over photon energy.", "r²SCAN puts the filled d bands of Cu too high, so any transitions from them begin too low, in a true metal by some tenths of an eV.", "The lowest plasmon is taken as the first energy at which ε₁ rises through zero with an ε₂ under 2, or under 5 if that zero is sharp. The strongest peak of energy loss can lie far higher. Over 8 eV ε₁ often grazes zero, so the plasmon can be many eV wide, and another zero could have counted. Its energy hasn't been tested against measurement."], "values": {"unscreened_plasma_energy_of_free_electrons_eV": 4.44, "least_unscreened_plasma_energy_over_polarisations_eV": 3.25, "polarisation_of_plasmon_and_onset": "across c", "lowest_plasmon_eV": 11.44, "interband_onset_eV": null, "reflectance_percent": {"450 nm": 62, "550 nm": 57, "633 nm": 58, "650 nm": 57}, "permittivity_at_633_nm": {"ε1": 0.66, "ε2": 27}, "interband_ε2": {"0.5 eV": 31, "0.75 eV": 19, "1 eV": 13, "1.25 eV": 20, "1.5 eV": 23, "2 eV": 26, "3 eV": 14, "5 eV": 4.9}, "colour_CIELAB": {"L*": 80, "a*": 2, "b*": -3, "C*": 4}, "sunlight_absorbed_by_an_opaque_piece_percent": 42, "daylight_through_a_10_nm_film_percent": 19, "width_of_hyperbolic_range_eV": 0.0, "absorption_of_a_small_sphere_in_water_um2_per_um3": {"400 to 700 nm": 13, "700 to 1350 nm": 5.6}, "mean_interband_ε2_from_800_to_2500_nm": 20}, "structure": {"cell": {"a": 4.736, "c": 11.811}, "sites": [["Ba", "2a", 0, 0, 0], ["Cu", "2a", 0, 0, 0.3738], ["In", "4b", 0, 0.5, 0.2627], ["Sn", "2a", 0, 0, 0.5976]], "relaxed_in": "r²SCAN", "starting_structure": "a guess, made by putting other elements into another crystal's structure, and relaxing or resizing it with learned potentials"}, "ground_state": {"method": "r²SCAN", "program": "dft", "energy_above_hull_meV_per_atom": 9, "magnetic_order": "none"}, "notes_on_the_results": {"notes": ["The free electrons' plasma energy is 4.44 eV (4.9 across c and 3.3 along c). The plasmon is given for light polarised across c, where the crystal conducts best. That polarisation's ε₁ first rises through zero at 1.23 eV, but with an ε₂ of 17 that is too damped to count as a plasmon. The lowest zero that is sharp, or has little loss, is the plasmon at 11.44 eV.", "Up to 8 eV, the mean ε₂ of the transitions between bands has a local peak of 27 at 1.9 eV. For light polarised across c, the ε₂ of the transitions between bands is already over 1 at 0.3 eV, the lowest energy that is looked at, so no onset is given. A clear window, in which it stays under 1 just above the plasmon, is looked for only where the plasmon lies under 5 eV.", "The absorption of a small sphere of it in water has no strong, clear peak between 0.5 and 5 eV, but rises to 102 μm² per μm³ by 5 eV. The sphere's plasmon needs ε₁ near −3.5 and a small ε₂.", "From 0.74 eV to 1.22 eV, ε₁ is negative for one polarisation and positive for another, and that is the widest of several such stretches. But to count as hyperbolic it has to be larger in size than ε₂ in both, and no such range is 0.05 eV wide. Within that stretch it comes nearest at 0.93 eV, where ε is −15 + 15i across c and 14 + 14i along c."]}, "run_times": {"this_property": ["r²SCAN single point with independent-particle optics (5 atoms, 512 k-points, 42 empty bands, k·p interpolation between the k-points): 6.2 min on 4 vCPUs (AMD EPYC)."]}}